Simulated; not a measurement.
{"formula": "Sr2CuO3", "space_group": "Immm", "property": "barrier to an ion's migration", "of": {"ion": "O", "charge": -2, "mechanism": "vacancy", "path": "the easiest that leads in all three directions"}, "method": {"name": "r²SCAN in a supercell, on paths from nudged elastic bands in the learned potential PET-OMat", "program": "The DFT code, with UPET 0.3.1 and ASE 3.30 for the paths"}, "notes": ["The barrier is the least energy, above the lowest form of one isolated vacancy, at which the hops that were found join into one network in three directions. The energy to make the vacancy, its binding to other defects, and zero-point motion are left out.", "The supercell has 96 atoms and repeats every 10.5 Å, with the crystal's lattice held. The vacancy is made by removing O²⁻, against a uniform background charge, so no polaron goes with it.", "The potential's own values and the size corrections come from structures that the learned potential PET-OMat relaxed and DFT didn't. The potential was trained on PBE, and has no notion of charge.", "Each energy has its own size correction, for the strain between the defect and its periodic copies, which the potential finds in a cell of 288 atoms. By a sum over point charges, the charge's interaction with its copies makes the barrier too high by about 0.4 eV divided by the static permittivity, which wasn't calculated.", "An element's sites are numbered in the order in which the structure lists them.", "Fixed settings of the search for hops, unless a run says otherwise: BFGS relaxes the defect's forms to 0.015 eV/Å or for 150 steps, whichever comes first. A band starts with 5 to 9 images between its ends, and has springs of 1 eV/Å² and the improved tangent. FIRE moves it to 0.3 eV/Å or for 25 steps, and then, with its top image climbing and looser limits for the others, to 0.04 eV/Å or for 80 steps. A band that passes a resting place is split there. A top image that hasn't settled is then moved on its own, by BFGS. A hop is given up if its ends relax to other places, if over 0.12 eV/Å is left on its top image, or if an atom jumps over 2.2 Å between images. In a larger cell BFGS relaxes each form and saddle to 0.01 eV/Å or for 110 steps, with a saddle kept from moving along its band. Any band still running 120 minutes into the search is stopped, and so is any relaxation at 180 minutes.", "Fixed settings of DFT's correction of a hop: it takes up to 10 quasi-Newton steps, which start from the potential's force constants and move no atom over 0.2 Å. They end once the next is predicted to change the energy by under 0.02 eV, or 0.06 after the last that is allowed, and that change is added. A saddle whose first forces reach 0.15 eV/Å (rms) is also tested by a step off it, if any step is left.", "The remaining notes are on the crystal's structure and ground state.", "r²SCAN can choose the wrong magnetic order, or give one to a crystal that really has none."], "caution": "Some of these results are doubtful; see the notes after them.", "values": {"barrier_in_all_three_directions_eV": 3.08, "hops_calculated_in_DFT": [{"between": "O2 and O2", "length_Å": 3.57, "saddle_above_the_lowest_form_eV": 3.08}], "neighbours_of_the_moving_ion": {"at_the_limiting_saddle": "3 Sr at 2.20 to 2.55 Å, 1 more Sr at 2.90 Å and 3 O at 2.90 to 3.26 Å", "nearest_other_atom_there": "O at 3.50 Å", "nearest_Sr_there_had_they_not_moved": "1.89 to 2.69 Å", "nearest_Sr_when_it_is_on_its_lattice_site": "5 at 2.51 to 2.63 Å"}, "size_correction_in_the_barrier_eV": -0.04, "by_the_learned_potential_alone": {"barrier_in_all_three_directions_eV": 2.93, "energies_along_the_limiting_hop_without_size_correction_eV": [1.25, 1.59, 2.32, 2.82, 2.97, 2.77, 2.3, 1.61, 1.27], "limiting_hop_bows_by_Å": 0.5}}, "structure": {"cell": {"a": 3.51, "b": 3.915, "c": 12.64}, "sites": [["Sr", "4i", 0, 0, 0.3528], ["Cu", "2a", 0, 0, 0], ["O", "2d", 0.5, 0, 0.5], ["O", "4i", 0, 0, 0.1544]], "relaxed_in": "r²SCAN", "starting_structure": "a measured one from the Crystallography Open Database"}, "ground_state": {"method": "r²SCAN", "program": "dft", "energy_above_hull_meV_per_atom": 0, "magnetic_order": "antiferromagnetic"}, "notes_on_the_results": {"notes": ["As the potential relaxes it, without DFT, the vacancy is lowest at O1. It is 1.23 eV higher at O2.", "The path also needs 1 other kind of hop, with a lower saddle, which this calculation left to the potential.", "The supercell's net moment is 0.0 μB with the vacancy at rest, and 0.0 at the saddle. Each was started from one pattern of spins, and other states of the spins or orbitals, which weren't searched, could shift the barrier.", "On the potential's vacancy and saddle, r²SCAN found forces of 0.30 eV/Å (rms). Relaxing them in r²SCAN moved atoms by up to 0.11 Å. That took 2 steps for the vacancy and 4 steps for the saddle.", "The easiest path, which crosses the crystal along b, takes 1.59 eV, by a calculation that rests partly on structures which only the potential relaxed.", "To the potential this lattice is squeezed, with a mean pressure of 2.9 GPa, which can shift its own values. PET-OMat takes no spins as input, and learned mostly from parallel ones.", "In the supercell the potential has 1.68 eV for the saddle that limits its own easiest path, and on the same structures, with no atom moved, a second potential, MACE-MPA-0, has 1.72 eV.", "The search follows a limited number of forms and hops, and can miss a lower path. Of 9 candidate hops, 8 were followed to a saddle, and 1 of those proved to be several hops in a row.", "The remaining notes are on the crystal's structure and ground state.", "Without a U, the gap in r²SCAN of a compound with moments on an open d shell can be several times too narrow."]}, "run_times": {"this_property": ["The learned potential PET-OMat, relaxations and nudged elastic bands for a vacancy's hops (95 atoms, at least 8 paths, minima and saddles relaxed again with 287 atoms): 17 min on 16 vCPUs (AMD EPYC).", "The learned potential PET-OMat, finite-difference Hessian to precondition DFT's steps, 2 runs (95 atoms): 73 to 76 s each on 4 vCPUs (AMD EPYC).", "r²SCAN single point, 9 runs (95 atoms, 1 k-point, spin-polarised, charged cell): 26 to 47 s each on 16 vCPUs (AMD EPYC), summing to 4.7 min.", "Together these used 5.9 vCPU-hours."]}}